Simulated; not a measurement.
{"formula": "K3AsS3", "space_group": "P2_13", "property": "effective masses", "method": {"name": "r²SCAN+rVV10 without spin–orbit coupling or phonons, as the bare bands' conductivity masses, averaged over each edge's carriers at 300 K", "program": "The DFT code and BoltzTraP2 26.3.1"}, "notes": ["The distance to the next band is the least at one k-point, among the states within 0.1 eV of the edge.", "Coordinates of k are in the reciprocal axes of the conventional cell.", "The remaining notes are on the crystal's structure and ground state.", "The gap in r²SCAN+rVV10 is typically 20 to 30% too narrow, by our tests."], "caution": "Some of these results are doubtful; see the notes after them.", "structure": {"cell": {"a": 9.294}, "sites": [["K", "4a", 0.0742, 0.0742, 0.0742], ["K", "4a", 0.3116, 0.3116, 0.3116], ["K", "4a", 0.8148, 0.8148, 0.8148], ["As", "4a", 0.5248, 0.5248, 0.5248], ["S", "12b", 0.0064, 0.2073, 0.4029]], "relaxed_in": "r²SCAN+rVV10", "starting_structure": "a calculated one from the Materials Project"}, "values": {"electron_mass_mₑ": 14, "electron_density_of_states_mass_mₑ": 20, "effective_density_of_conduction_states_at_300_K_per_cm3": 2.2e+21, "conduction_bottom_at": "near k = (0.22, 0.22, 0.22)", "distance_to_the_next_conduction_band_eV": 0.0, "hole_mass_mₑ": 13, "hole_density_of_states_mass_mₑ": 16, "effective_density_of_valence_states_at_300_K_per_cm3": 1.5e+21, "valence_top_at": "near k = (0.33, 0, 0)", "distance_to_the_next_valence_band_eV": 0.0}, "ground_state": {"method": "r²SCAN+rVV10", "program": "dft", "energy_above_hull_meV_per_atom": 0, "magnetic_order": "none"}, "notes_on_the_results": {"notes": ["The conduction band comes within 0.02 eV of its bottom at a point near k = (0.33, 0, 0) too."], "on_the_method": {"known_error": "We have no test on bands as narrow as its electrons' and holes', whose masses depend strongly on the functional, and whose real carriers often hop as small polarons."}}, "run_times": {"this_property": ["r²SCAN+rVV10 single point with band energies, 6 runs (28 atoms, 3×3×3 k-mesh): from 13 s (bands at 6 k-points) to 2.1 min (bands at 320 k-points) on 16 vCPUs (AMD EPYC), summing to 7.3 min.", "r²SCAN+rVV10 single point with band energies (28 atoms, 3×3×3 k-mesh, bands at 2 k-points): 31 s on 4 vCPUs (AMD EPYC).", "BoltzTraP2, band interpolation and Boltzmann transport (28 atoms, 11 bands, 219 irreducible k-points): 10 s on 4 vCPUs (AMD EPYC).", "Together these used 2.0 vCPU-hours."]}}